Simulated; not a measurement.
{"capacitor": "A film of polar (Pca2₁) Hf₀.₅Zr₀.₅O₂ (001), 8 cation planes thick, at the polar bulk's lattice, between O-ended IrO₂(100) electrodes, with 1/2 O added for each outermost cation at the top face", "model": "It's a periodic stack at 0 K, which starts as one domain with abrupt, coherent interfaces, though the search may move their outermost anions. One slab of the electrode joins the film's top to the next image's bottom, which shorts the capacitor. The cell's area is 79.2 Å², each plane has 6 of the film's cations, and the electrodes are strained onto it. The alloy is one ordered arrangement, with the same composition in every layer, so its gap can differ from a random alloy's. Unless a change is named, the film starts stoichiometric, with each face ending in half of a plane of O, one for each outermost cation. Polarisation is counted from the cubic fluorite's, with every O kept between its two planes of cations.", "method": "Plane-wave PAW DFT in VASP 6.6.1 at 520 eV, with 2 irreducible k-points, Gaussian smearing of 0.15 eV and no spin. For each face the learned potential PET-MAD proposed structures, from a basin-hopping search of the registry and the outermost atoms' places, at one orientation of the electrode. Where it found several low ones, they were ranked by three DFT steps each, in a film of 6 cation planes whose middle was held as in the bulk. The whole stack's atoms and its third cell vector were then relaxed in r²SCAN+rVV10, with PET-MAD proposing the steps. Every other method is a single point on that structure. A barrier is the distance from the Fermi level to the film's band edge, extrapolated to its outermost cations along the straight line of the electrostatic potential at its middle's atoms, whose slope is the field. In a polar (001) fluorite that line is fitted with a tail from each face, which falls to 31% a plane, so its field is the one that the middle would have without the faces' distortions. r²SCAN+rVV10's edges are those of a crystal that repeats the film's middle, on a Γ-centred mesh and without spin–orbit coupling. Each other method's edges are those, moved by its difference from r²SCAN+rVV10 in the bulk. r²SCAN+rVV10, PBEsol, LDA and RPBE, whose gaps are too small, are each self-consistent in the whole stack, as is TASK, whose gap is wider. The values with HSE06's edges keep r²SCAN+rVV10's potential and Fermi level in the stack. The polarisation is the Berry phase of the crystal that repeats the middle, and the displacement field adds the electrons' response to the film's field, by PBEsol's optical permittivity. A layer's offset is null where it lacks a fifth or more of the bulk's anions. A contact is a pair within 1.2 times the sum of its covalent radii, and isn't a bond where anions lie between two metals.", "known_errors": "These ideal interfaces miss our marks against measured ones, which are rough, oxidised and full of defects. Our 52 barriers with HSE06's edges are a mean of 0.6 eV (28%) off, counting three that we couldn't calculate as wholly wrong, and their changes between electrodes 0.47 eV (94%), with 71% of signs right. In GaN the Fermi level always came out too near the valence band, by up to 1.2 eV. In our own tests, HSE06 in the whole stack differed from its edges alone by a mean of 0.15 eV, and by up to 0.7 (25%). An electrode twice as thick moved two stacks' barriers by up to 0.07 eV (3%), and Quantum ESPRESSO matched VASP's PBEsol barriers to a mean of 0.01 eV (under 1%). The barriers' changes on switching also miss our mark. Eight are a mean of 0.7 eV (130%) from measured ones, which is worse than guessing no change. SrRuO₃'s screening length on BaTiO₃ is 2.1 and 3.4 times two measured ones. An electrode twice as thick moved two stacks' changes by 0.05 eV (14 and 10%). These energies have no measured values to be checked against. Faces of nearly the same energy can have very different barriers, and the search can miss a lower one. Between HfO₂, Hf₀.₅Zr₀.₅O₂ and ZrO₂ on one electrode, beyond the usual shift between those films, 30% of the barriers differed by over 0.25 eV (14% of their mean), and the worst by 2.5 eV, which can reverse the change on switching. So such a difference may come from the face that was found, and not from the film or electrode.", "numerical_checks": {"polarised_upwards": "The relaxation took 5 DFT points, and left a largest force of 0.029 eV/Å. With the faces' tails fitted, r²SCAN+rVV10's voltage across the film, as the top's barrier less the bottom's, is 0.72 V, where a plain line gives 0.32. A single point with spin ended with moments of up to 0.69 µB, on Ir, and an energy 0.272 eV a cell lower. A finer k-mesh moves PBEsol's barriers by up to 0.001 eV (0.0% of its gap), and the voltage across the film from 0.683 to 0.682 V (by 0%). Spin moves r²SCAN+rVV10's barriers by up to 0.042 eV (0.9% of its gap), and the voltage across the film from 0.717 to 0.753 V (by 5%).", "polarised_downwards": "The relaxation took 44 DFT points, and left a largest force of 0.037 eV/Å. With the faces' tails fitted, r²SCAN+rVV10's voltage across the film, as the top's barrier less the bottom's, is -1.02 V, where a plain line gives -1.10. A single point with spin ended with moments of up to 0.57 µB, on Ir, and an energy 0.147 eV a cell lower. A finer k-mesh moves PBEsol's barriers by up to 0.005 eV (0.1% of its gap), and the voltage across the film from -0.916 to -0.913 V (by 0%). Spin moves r²SCAN+rVV10's barriers by up to 0.030 eV (0.7% of its gap), and the voltage across the film from -1.020 to -0.998 V (by 2%)."}, "doubts": ["Some of these results are doubtful; see the notes after them."], "the_film's_bulk": {"lattice": "stress-free", "atoms_in_its_cell": 12, "that_cell's_r²SCAN+rVV10_edges_A": [5.245, 5.035, 5.057], "angles_deg": [90.0, 90.0, 90.0], "gaps_eV": {"r²SCAN+rVV10": 4.59, "PBEsol": 4.03, "LDA": 3.97, "RPBE": 4.14, "TASK": 5.33, "HSE06": 5.75}, "the_polar_phase's_r²SCAN+rVV10_polarisation_across_the_film_uC_per_cm2": 54.7, "its_PBEsol_optical_permittivity": 5.22}, "the_electrodes": {"crystal": "rutile IrO₂", "face": "O-ended IrO₂(100)", "r²SCAN+rVV10_bulk_a_b_c_A": [4.493, 4.493, 3.176], "principal_strains_to_fit_the_film_percent": [-2.9, -4.7], "atomic_planes": 15, "atoms_in_its_first_plane": {"O": 6}}, "what_the_change_does": {"about": "These are against the same capacitor with no change. The changed face was searched afresh, so they include any change in its reconstruction or registry, which can outweigh a small change's own effect. The O comes from O₂ at 0 K, with no zero-point energy or correction of the molecule's binding.", "without_the_change": "It stays polar, with 58% of the bulk's polarisation across its middle, though at a face it became distorted.", "polarised_upwards": {"outcome": "It stays polar, with 111% of the bulk's polarisation across its middle.", "shift_of_the_top's_electron_barrier_eV": {"r²SCAN+rVV10": 2.65, "PBEsol": 2.45, "LDA": 2.45, "RPBE": 2.48, "TASK": 2.87, "the_methods_agree_in_sign": "yes"}, "energy_of_the_change_eV_for_each_atom_added": {"r²SCAN+rVV10": -0.84, "PBEsol": -0.95, "LDA": -1.3, "RPBE": -0.36, "the_methods_agree_in_sign": "yes", "PBEsol_on_a_finer_k-mesh": -0.96, "r²SCAN+rVV10_with_spin": -0.89}}, "polarised_downwards": {"outcome": "Its polarisation reversed.", "shift_of_the_top's_electron_barrier_eV": {"r²SCAN+rVV10": -0.9, "PBEsol": -0.83, "LDA": -0.82, "RPBE": -0.83, "TASK": -0.98, "the_methods_agree_in_sign": "yes"}, "energy_of_the_change_eV_for_each_atom_added": {"r²SCAN+rVV10": -0.27, "PBEsol": -0.34, "LDA": -0.69, "RPBE": 0.18, "the_methods_agree_in_sign": "no", "PBEsol_on_a_finer_k-mesh": -0.34, "r²SCAN+rVV10_with_spin": -0.28}}}, "polarised_upwards": {"outcome": "It stays polar, with 111% of the bulk's polarisation across its middle.", "between_the_outermost_cation_planes_A": 17.52, "barriers_at_the_bottom_and_top_eV": {"HSE06's edges on r²SCAN+rVV10's line-up": {"for_electrons": [4.15, 4.87], "for_holes": [1.66, 0.94]}, "r²SCAN+rVV10": {"for_electrons": [3.73, 4.45], "for_holes": [0.92, 0.21]}, "PBEsol": {"for_electrons": [3.2, 3.88], "for_holes": [0.89, 0.2]}, "LDA": {"for_electrons": [3.17, 3.84], "for_holes": [0.86, 0.19]}, "RPBE": {"for_electrons": [3.32, 4.01], "for_holes": [0.88, 0.19]}, "TASK": {"for_electrons": [4.35, 5.12], "for_holes": [1.04, 0.26]}, "PBEsol_on_a_finer_k-mesh": {"for_electrons": [3.2, 3.88], "for_holes": [0.88, 0.2]}, "r²SCAN+rVV10_with_spin": {"for_electrons": [3.69, 4.44], "for_holes": [0.97, 0.21]}}, "upward_field_in_the_film_MV_per_cm": {"r²SCAN+rVV10": 4.1, "PBEsol": 3.9, "LDA": 3.8, "RPBE": 3.9, "TASK": 4.4}, "r²SCAN+rVV10_in_the_middle": {"upward_polarisation_of_its_structure_at_no_field_uC_per_cm2": 61.0, "upward_displacement_field_uC_per_cm2": 62.9, "strain_across_the_film_percent": -0.6}, "r²SCAN+rVV10_cation_planes_from_the_bottom": {"height_A": [0.0, 2.53, 5.06, 7.59, 10.1, 12.6, 15.06, 17.52], "cations'_offset_above_their_layer's_anions_A": [null, 0.29, 0.32, 0.32, 0.33, 0.34, 0.33, 0.4], "that_offset_in_the_bulk_A": [0.29, 0.29, 0.29, 0.29, 0.29, 0.29, 0.29, 0.29], "states_at_the_Fermi_level_per_eV_and_cation": [0.059, 0.0044, 0.00057, 5.8e-05, 9.8e-05, 0.00086, 0.0038, 0.042], "nearest_phase_of_each_pair_of_neighbouring_layers": ["polar upwards", "polar upwards", "polar upwards", "polar upwards", "polar upwards", "polar upwards", "polar upwards, but distorted"], "cations'_mean_Bader_charge_e": [2.66, 2.67, 2.67, 2.67, 2.67, 2.67, 2.66, 2.65]}, "r²SCAN+rVV10_interfaces": {"bottom": {"outermost_cations_to_the_electrode's_first_plane_A": 1.81, "that_plane's_buckling_A": 0.33, "outermost_non-metals'_heights_beyond_those_cations_A": {"O": [1.16, 1.27, 1.3, 1.33, 1.37, 1.65]}, "contacts_from_the_film_to_the_electrode": [{"pair": "O–Ir", "per_nm2": 7.6, "shortest_and_mean_A": [1.84, 1.91]}, {"pair": "Zr–O", "per_nm2": 3.8, "shortest_and_mean_A": [2.2, 2.27]}, {"pair": "Hf–O", "per_nm2": 6.3, "shortest_and_mean_A": [2.22, 2.46]}, {"pair": "Zr–Ir", "per_nm2": 7.6, "shortest_and_mean_A": [2.97, 3.42]}, {"pair": "Hf–Ir", "per_nm2": 6.3, "shortest_and_mean_A": [3.11, 3.3]}], "Bader_charge_of_the_electrode's_nearer_half_e_per_nm2": -0.04, "outermost_non-metals'_mean_Bader_charges_e": {"O": -1.03}, "search": "PET-MAD relaxed 192 structures, and DFT tried 4. In J/m² over the chosen one they had 0.00, 0.00, 0.02, 0.09 in r²SCAN+rVV10, roughly, and 0.00, 0.00, 0.01, 0.06 on PET-MAD."}, "top": {"outermost_cations_to_the_electrode's_first_plane_A": 1.87, "that_plane's_buckling_A": 0.65, "outermost_non-metals'_heights_beyond_those_cations_A": {"O": [-0.48, -0.4, -0.36, 0.98, 1.03, 1.2, 1.25, 1.35, 1.6]}, "contacts_from_the_film_to_the_electrode": [{"pair": "O–Ir", "per_nm2": 7.6, "shortest_and_mean_A": [1.81, 1.94]}, {"pair": "Hf–O", "per_nm2": 5.0, "shortest_and_mean_A": [2.12, 2.39]}, {"pair": "Zr–O", "per_nm2": 5.0, "shortest_and_mean_A": [2.22, 2.41]}, {"pair": "Hf–Ir", "per_nm2": 6.3, "shortest_and_mean_A": [2.89, 3.39]}, {"pair": "Zr–Ir", "per_nm2": 5.0, "shortest_and_mean_A": [3.1, 3.27]}], "the_film_is_reconstructed_here": "Its atoms under the outermost cations lie up to 1.1 Å from the bulk's sites.", "Bader_charge_of_the_electrode's_nearer_half_e_per_nm2": -0.1, "outermost_non-metals'_mean_Bader_charges_e": {"O": -1.12}, "search": "PET-MAD relaxed 192 structures, and DFT tried 4. In J/m² over the chosen one they had 0.00, 0.00, 0.06, 0.10 in r²SCAN+rVV10, roughly, and 0.00, 0.00, 0.01, 0.08 on PET-MAD."}}, "r²SCAN+rVV10_structure": {"formula": "O159Hf24Zr24Ir30", "cell_A": [[5.245, 0.0, 0.0], [0.005, 15.105, 0.0], [1.961, 3.929, 32.546]], "only_these_atoms_are_printed": "those from 0.7 Å inside the outermost cations' planes to 3.7 Å outside", "atoms_x_y_z_A": "O 0.74 4.92 -3.66; O 2.56 2.41 -3.60; O 4.43 14.98 -3.59; Ir 1.08 10.74 -2.87; Ir 2.70 8.24 -2.85; Ir 4.43 5.73 -2.78; Ir 0.95 3.19 -2.72; Ir 4.64 13.22 -2.72; Ir 2.85 0.67 -2.69; O 2.79 6.49 -1.92; O 1.10 9.03 -1.91; O 4.78 11.39 -1.89; O 4.56 4.00 -1.81; O 1.31 1.45 -1.72; O 2.23 11.50 -1.65; O 3.21 14.09 -1.59; O 0.17 6.44 -1.37; O 3.94 1.47 -1.33; O 0.57 13.82 -1.30; O 3.68 8.86 -1.27; O 1.75 4.01 -1.16; Hf 4.99 9.99 -0.09; Zr 2.33 12.71 -0.05; Hf 4.97 0.05 0.00; Zr 2.64 7.52 0.02; Zr 2.49 2.46 0.06; Hf 0.12 4.88 0.06; O 0.73 11.61 0.69; O 3.41 11.02 0.69; O 4.61 0.72 17.04; O 1.94 1.99 17.12; O 1.25 11.53 17.16; Zr 2.69 0.16 17.34; Hf 5.24 2.59 17.39; Hf 0.05 7.43 17.44; Zr 2.76 10.27 17.52; Zr 2.63 4.87 17.68; Hf 0.17 13.08 17.76; O 1.78 6.57 18.50; O 3.97 11.56 18.55; O 3.91 3.70 18.72; O 1.86 13.98 18.78; O 0.07 8.91 18.88; O 4.39 6.28 19.05; O 0.12 1.39 19.12; O 1.18 3.81 19.29; O 2.70 8.99 19.33; O 2.83 1.24 19.46; O 4.55 13.89 19.52; O 1.11 11.43 19.70; Ir 2.88 7.14 20.13; Ir 4.78 4.61 20.21; Ir 1.07 9.60 20.27; Ir 1.28 2.07 20.32; Ir 4.64 12.09 20.36; Ir 2.90 14.61 20.36; O 3.12 5.37 21.01; O 1.31 7.85 21.10; O 4.72 10.31 21.18; O 3.00 12.81 21.18"}}, "polarised_downwards": {"outcome": "Its polarisation reversed.", "between_the_outermost_cation_planes_A": 17.69, "barriers_at_the_bottom_and_top_eV": {"HSE06's edges on r²SCAN+rVV10's line-up": {"for_electrons": [4.14, 3.12], "for_holes": [1.62, 2.64]}, "r²SCAN+rVV10": {"for_electrons": [3.72, 2.7], "for_holes": [0.88, 1.9]}, "PBEsol": {"for_electrons": [3.18, 2.27], "for_holes": [0.85, 1.76]}, "LDA": {"for_electrons": [3.16, 2.23], "for_holes": [0.82, 1.75]}, "RPBE": {"for_electrons": [3.29, 2.37], "for_holes": [0.85, 1.78]}, "TASK": {"for_electrons": [4.33, 3.22], "for_holes": [1.0, 2.11]}, "PBEsol_on_a_finer_k-mesh": {"for_electrons": [3.18, 2.27], "for_holes": [0.85, 1.76]}, "r²SCAN+rVV10_with_spin": {"for_electrons": [3.69, 2.69], "for_holes": [0.91, 1.91]}}, "upward_field_in_the_film_MV_per_cm": {"r²SCAN+rVV10": -5.8, "PBEsol": -5.2, "LDA": -5.2, "RPBE": -5.2, "TASK": -6.3}, "r²SCAN+rVV10_in_the_middle": {"upward_polarisation_of_its_structure_at_no_field_uC_per_cm2": 43.1, "upward_displacement_field_uC_per_cm2": 40.5, "strain_across_the_film_percent": 0.2}, "r²SCAN+rVV10_cation_planes_from_the_bottom": {"height_A": [0.0, 2.48, 5.08, 7.61, 10.14, 12.68, 15.21, 17.69], "cations'_offset_above_their_layer's_anions_A": [null, 0.16, 0.23, 0.23, 0.24, 0.24, 0.23, 0.23], "that_offset_in_the_bulk_A": [-0.29, -0.29, -0.29, -0.29, -0.29, -0.29, -0.29, -0.29], "states_at_the_Fermi_level_per_eV_and_cation": [0.051, 0.0036, 0.00041, 3.4e-05, 2e-05, 0.00021, 0.0025, 0.04], "nearest_phase_of_each_pair_of_neighbouring_layers": ["distorted", "polar upwards", "polar upwards", "polar upwards", "polar upwards", "polar upwards", "polar upwards"], "cations'_mean_Bader_charge_e": [2.65, 2.67, 2.67, 2.67, 2.67, 2.67, 2.66, 2.64]}, "r²SCAN+rVV10_interfaces": {"bottom": {"outermost_cations_to_the_electrode's_first_plane_A": 1.77, "that_plane's_buckling_A": 0.42, "outermost_non-metals'_heights_beyond_those_cations_A": {"O": [1.09, 1.19, 1.19, 1.23, 1.28, 1.54]}, "contacts_from_the_film_to_the_electrode": [{"pair": "O–Ir", "per_nm2": 7.6, "shortest_and_mean_A": [1.85, 1.94]}, {"pair": "Hf–O", "per_nm2": 5.0, "shortest_and_mean_A": [2.15, 2.37]}, {"pair": "Zr–O", "per_nm2": 6.3, "shortest_and_mean_A": [2.17, 2.44]}, {"pair": "Hf–Ir", "per_nm2": 7.6, "shortest_and_mean_A": [2.92, 3.41]}, {"pair": "Zr–Ir", "per_nm2": 6.3, "shortest_and_mean_A": [3.06, 3.24]}], "the_film_is_reconstructed_here": "Its atoms under the outermost cations lie up to 1.1 Å from the bulk's sites.", "Bader_charge_of_the_electrode's_nearer_half_e_per_nm2": -0.48, "outermost_non-metals'_mean_Bader_charges_e": {"O": -1.07}, "search": "PET-MAD relaxed 192 structures, and DFT tried 4. In J/m² over the chosen one they had 0.00, 0.01, 0.07, 0.22 in r²SCAN+rVV10, roughly, and 0.00, 0.00, 0.04, 0.33 on PET-MAD."}, "top": {"outermost_cations_to_the_electrode's_first_plane_A": 1.9, "that_plane's_buckling_A": 0.43, "outermost_non-metals'_heights_beyond_those_cations_A": {"O": [-0.26, 0.52, 0.56, 0.99, 1.06, 1.15, 1.2, 1.26, 1.29]}, "contacts_from_the_film_to_the_electrode": [{"pair": "O–O", "per_nm2": 2.5, "shortest_and_mean_A": [1.49, 1.49]}, {"pair": "O–Ir", "per_nm2": 7.6, "shortest_and_mean_A": [1.88, 1.99]}, {"pair": "Hf–O", "per_nm2": 3.8, "shortest_and_mean_A": [2.07, 2.34]}, {"pair": "Zr–O", "per_nm2": 3.8, "shortest_and_mean_A": [2.18, 2.26]}, {"pair": "Hf–Ir", "per_nm2": 7.6, "shortest_and_mean_A": [2.88, 3.5]}, {"pair": "Zr–Ir", "per_nm2": 5.0, "shortest_and_mean_A": [3.05, 3.25]}], "the_film_is_reconstructed_here": "Its atoms under the outermost cations lie up to 1.5 Å from the bulk's sites.", "Bader_charge_of_the_electrode's_nearer_half_e_per_nm2": 0.2, "outermost_non-metals'_mean_Bader_charges_e": {"O": -1.04}, "search": "PET-MAD relaxed 192 structures, and DFT tried 4. In J/m² over the chosen one they had 0.03, 0.03, 0.11, 0.00 in r²SCAN+rVV10, roughly, and -0.04, -0.04, -0.02, 0.00 on PET-MAD."}}, "r²SCAN+rVV10_structure": {"formula": "O159Hf24Zr24Ir30", "cell_A": [[5.245, 0.0, 0.0], [0.005, 15.105, 0.0], [-1.254, 3.893, 32.698]], "only_these_atoms_are_printed": "those from 0.7 Å inside the outermost cations' planes to 3.7 Å outside", "atoms_x_y_z_A": "O 3.92 7.53 -3.69; O 2.16 2.57 -3.67; O 3.88 0.03 -3.63; O 0.41 12.59 -3.57; O 2.23 10.05 -3.52; Ir 0.55 3.31 -2.83; Ir 4.13 5.79 -2.82; Ir 2.32 0.84 -2.75; Ir 4.06 13.39 -2.71; Ir 2.43 8.28 -2.67; Ir 0.64 10.85 -2.66; O 4.18 4.06 -1.91; O 2.56 6.45 -1.85; O 0.68 1.58 -1.84; O 2.43 14.19 -1.82; O 4.34 11.65 -1.67; O 5.24 6.53 -1.54; O 1.00 9.17 -1.50; O 3.29 1.54 -1.28; O 1.49 3.96 -1.23; O 1.65 11.66 -1.19; O 3.61 8.84 -1.19; O 4.87 14.18 -1.09; Zr 2.74 5.13 -0.07; Hf 0.05 7.82 -0.03; Zr 2.68 10.22 -0.02; Hf 0.48 2.64 0.01; Zr 3.21 15.03 0.03; Hf 0.22 12.58 0.09; Hf 5.01 5.25 17.41; O 3.31 10.49 17.43; Zr 2.55 2.40 17.48; Hf 0.21 9.93 17.75; Zr 3.31 12.49 17.76; Zr 2.89 7.91 17.84; Hf 0.43 14.94 17.92; O 1.27 6.49 18.21; O 4.44 1.55 18.25; O 0.05 11.72 18.68; O 3.90 6.37 18.75; O 3.86 14.15 18.84; O 1.79 1.22 18.89; O 0.07 4.03 18.95; O 1.62 9.08 18.98; O 4.29 8.88 19.31; O 2.60 3.72 19.43; O 2.66 11.59 19.63; O 1.15 6.47 19.70; O 1.01 14.06 19.71; O 4.49 1.52 19.74; Ir 1.00 12.23 20.44; Ir 4.62 7.17 20.44; Ir 2.78 9.75 20.45; Ir 1.07 4.59 20.45; Ir 2.73 2.06 20.50; Ir 4.55 14.73 20.56; O 2.97 7.93 21.26; O 1.19 10.46 21.32; O 4.64 12.94 21.33; O 1.12 2.83 21.33; O 4.76 5.41 21.35"}}, "notes_on_the_results": {"doubts": ["With the film polarised downwards, it didn't keep its starting state throughout. Its polarisation reversed."]}, "run_times": ["r²SCAN+rVV10 relaxation of the film's bulk crystal in VASP (12 atoms): 974 s on 32 vCPUs (AMD EPYC).", "r²SCAN+rVV10, PBEsol, LDA, RPBE, TASK band edges of the film's bulk crystal in VASP (12 atoms): 110 s on 32 vCPUs (AMD EPYC).", "HSE06 band edges of the film's bulk crystal in VASP (12 atoms): 2,856 s on 32 vCPUs (AMD EPYC).", "r²SCAN+rVV10 Berry phases and PBEsol optical permittivity of the film's bulk crystal in VASP (12 atoms): 1,084 s on 32 vCPUs (AMD EPYC).", "r²SCAN+rVV10 relaxation of an electrode's bulk crystal in VASP (6 atoms): 997 s on 16 vCPUs (AMD EPYC).", "r²SCAN+rVV10 relaxation and single points of a molecule in VASP (2 atoms): 313 s on 16 vCPUs (AMD EPYC).", "search for an interface's structure with the learned potential PET-MAD, 4 runs (162 to 165 atoms): 953 to 1,314 s each on 32 vCPUs (AMD EPYC).", "first relaxation of a capacitor with the learned potential PET-MAD, 18 runs (198 to 237 atoms): 18 to 76 s each on 8 vCPUs (AMD EPYC, Intel Xeon).", "r²SCAN+rVV10 relaxation of a capacitor in VASP, with steps from PET-MAD, 23 runs (198 to 237 atoms): 1,757 to 10,235 s each on 32 vCPUs (AMD EPYC, Intel Xeon).", "r²SCAN+rVV10 single point of a capacitor in VASP, with Bader charges by critic2, 3 runs (234 to 237 atoms): 1,632 to 2,396 s each on 32 vCPUs (AMD EPYC).", "PBEsol, LDA, RPBE single points of a capacitor in VASP, 3 runs (234 to 237 atoms): 1,470 to 3,635 s each on 32 vCPUs (AMD EPYC, Intel Xeon).", "PBEsol single point of a capacitor in VASP, 3 runs (234 to 237 atoms): 2,017 to 2,955 s each on 32 vCPUs (AMD EPYC, Intel Xeon).", "r²SCAN+rVV10 single point of a capacitor with spin in VASP, 3 runs (234 to 237 atoms): 3,053 to 7,170 s each on 32 vCPUs (AMD EPYC).", "TASK single point of a capacitor in VASP, 3 runs (234 to 237 atoms): 2,068 to 2,928 s each on 32 vCPUs (AMD EPYC).", "r²SCAN+rVV10 band edges and Berry phase of a crystal that repeats the film's middle in VASP, 3 runs (12 atoms): 101 to 154 s each on 32 vCPUs (AMD EPYC).", "tighter r²SCAN+rVV10 single point of a capacitor with spin in VASP (234 atoms): 7,747 s on 32 vCPUs (AMD EPYC)."]}